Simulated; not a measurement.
{"formula": "Ni2WSe4", "space_group": "I-42m", "property": "altermagnetism and spin splitting", "method": {"name": "r²SCAN+rVV10", "program": "dft", "known_error": "Its classing of a given order agreed with a second analysis for all 137 antiferromagnets in our tests, so it is as sure as the calculated order and structure."}, "notes": ["The values leave out spin–orbit coupling.", "The remaining notes are on the crystal's structure and ground state.", "Without a U, r²SCAN+rVV10 can turn an insulating sulfide or selenide with moments into a metal, as r²SCAN did GaV₄S₈ in our tests, though most such metals had no gap in HSE06 either.", "r²SCAN+rVV10 can give a metal moments that are too large, or that the real one lacks, and can choose the wrong order."], "values": {"is_altermagnet": false, "largest_spin_moment_within_a_sphere_μB": 0.66, "best_other_order_less_best_altermagnet_meV_per_magnetic_atom": -68}, "structure": {"cell": {"a": 5.47, "c": 10.568}, "sites": [["Ni", "4c", 0, 0.5, 0], ["W", "2a", 0, 0, 0], ["Se", "8i", 0.2471, 0.2471, 0.374]], "relaxed_in": "r²SCAN+rVV10", "starting_structure": "a calculated one from the Alexandria database"}, "ground_state": {"method": "r²SCAN+rVV10", "program": "dft", "energy_above_hull_meV_per_atom": 133, "magnetic_order": "antiferromagnetic"}, "notes_on_the_results": {"notes": ["In the calculated order, spins are parallel out to 3.87 Å, and opposed in all of the Ni–Ni pairs at 5.28 Å and in none at 5.47 Å. The real crystal's pattern can be another.", "It isn't an altermagnet, since a translation takes one spin's atoms to the other's, which makes the two spins' bands the same at every k-point. Of the orders that were searched, the best altermagnet lies 68 meV per Ni higher. That compares the best order of each sort on the structure and k-points of the search's rougher runs, and so leaves out what each gains by relaxing."]}}